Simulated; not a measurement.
{"formula": "Sr5Au2N2", "space_group": "C2/m", "property": "Bader charges", "method": {"name": "r²SCAN+rVV10, with Bader's analysis of the density", "program": "our DFT code", "known_error": "In our tests on over 100 crystals, our DFT code's and VASP's mean charges of an element differed by 0.01 e in the median, and by about 0.3 e at most, in perchlorates, where our DFT code's match a calculation with all the electrons."}, "notes": ["Sites are numbered by element in the order of the structure's list, and are given only where an element's atoms differ by 0.05 e or more.", "A Bader charge is not an oxidation state: in a salt it's usually smaller, and in an alloy it also counts how the atoms share the space.", "Our own script averages the atoms' charges, and gives any maximum of the density on a bond between two like atoms of a non-metal or metalloid to those atoms.", "Electrons between the atoms, as in an electride, count as an atom's unless the density has a maximum there.", "The values leave out spin–orbit coupling."], "structure": {"cell": {"a": 16.07, "b": 4.47, "c": 7.297, "beta": 94.84}, "sites": [["Sr", "2a", 0, 0, 0], ["Sr", "4i", 0.1235, 0, 0.5963], ["Sr", "4i", 0.3197, 0, 0.9323], ["Au", "4i", 0.4759, 0, 0.676], ["N", "4i", 0.1565, 0, 0.9154]], "relaxed_in": "r²SCAN+rVV10", "starting_structure": "a calculated one from the Alexandria database"}, "values": {"mean_charges_e": {"Sr": 1.28, "Au": -1.25, "N": -1.95}, "charges_of_unlike_sites_e": {"Sr1": 1.39, "Sr2": 1.13, "Sr3": 1.37}, "mean_basin_volumes_Å3": {"Sr": 25.5, "Au": 41.3, "N": 25.6}}, "ground_state": {"method": "r²SCAN+rVV10", "program": "our DFT code", "energy_above_hull_meV_per_atom": 81, "magnetic_order": "none"}, "run_times": {"this_property": ["Our DFT code, r²SCAN+rVV10 single point with Bader charges (9 atoms, 360 k-points): 16 s on 16 vCPUs (AMD EPYC)."]}}